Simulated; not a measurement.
{"formula": "Mg3Cu2Zn7", "space_group": "R-3m", "property": "electric field gradients and quadrupole couplings", "method": {"name": "r²SCAN", "program": "dft", "known_error": "In our tests on 74 crystals, 83 quadrupole couplings of various elements lay typically 10% from the measured ones, and within 25% four times in five, though small ones can be far off."}, "notes": ["The gradients are for atoms at rest. Vzz is the tensor's principal value of largest size. A coupling is the size of eQVzz/h, for the isotope's tabulated quadrupole moment Q (Stone, IAEA, INDC(NDS)-0833, 2021). A site's number counts its element's sites in the structure's order."], "caution": "Some of these results are doubtful; see the notes after them.", "values": {"sites": {"Mg1": {"Vzz_1e21_V_per_m2": 1.23, "asymmetry": 0.0, "isotope": "25Mg", "quadrupole_coupling_size_MHz": 5.93, "highest_NQR_line_MHz": 1.78}, "Mg2": {"Vzz_1e21_V_per_m2": 0.4, "asymmetry": 0.0, "isotope": "25Mg", "quadrupole_coupling_size_MHz": 1.94, "highest_NQR_line_MHz": 0.582}, "Cu": {"Vzz_1e21_V_per_m2": -1.76, "asymmetry": 0.0, "Vzz_axis": "along c", "isotope": "63Cu", "quadrupole_coupling_size_MHz": 9.34, "highest_NQR_line_MHz": 4.67}, "Zn1": {"Vzz_1e21_V_per_m2": -2.06, "asymmetry": 0.0, "isotope": "67Zn", "quadrupole_coupling_size_MHz": 6.08, "highest_NQR_line_MHz": 1.82}, "Zn2": {"Vzz_1e21_V_per_m2": 3.47, "asymmetry": 0.39, "isotope": "67Zn", "quadrupole_coupling_size_MHz": 10.2, "highest_NQR_line_MHz": 2.99}}}, "structure": {"cell": {"a": 5.062, "c": 24.885}, "sites": [["Mg", "3a", 0, 0, 0], ["Mg", "6c", 0, 0, 0.1449], ["Cu", "6c", 0, 0, 0.3332], ["Zn", "3b", 0, 0, 0.5], ["Zn", "18h", 0.1657, 0.8343, 0.2518]], "relaxed_in": "r²SCAN", "starting_structure": "a calculated one from the Alexandria database"}, "ground_state": {"method": "r²SCAN", "program": "dft", "energy_above_hull_meV_per_atom": 33, "magnetic_order": "none"}, "notes_on_the_results": {"notes": ["By Löwdin's projections, Cu's d orbitals hold 9.83 electrons, and dxy + dx²−y² − (dxz + dyz)/2 − dz² is +0.03, with z along the axis of Vzz. These counts move charge from anions to cations, so they compare only between sites with like neighbours, and to about 0.03 electron. A positive imbalance makes Vzz more positive, but uneven p orbitals, which aren't counted, often outweigh it.", "At Mg1, Mg2, Zn1 and Zn2, a coarser mesh of k-points may change the gradient by up to a quarter, or by 0.04 × 10²¹ V/m² where it is small."]}, "run_times": {"this_property": ["r²SCAN single point with electric field gradients (12 atoms, 1,323 k-points): 16 s on 16 vCPUs (AMD EPYC).", "r²SCAN single point with electric field gradients (12 atoms, 500 k-points): 23 s on 4 vCPUs (AMD EPYC).", "r²SCAN single point (12 atoms, 500 k-points): 32 s on 4 vCPUs (AMD EPYC).", "Together these used 7.9 vCPU-minutes."]}}